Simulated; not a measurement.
{"formula": "SiC", "space_group": "F-43m", "property": "a dopant's or impurity's charge states, levels and formation energy", "of": {"defect": "Ru on Si's site"}, "series": ["Guests on Si's site in SiC (F-43m)", "Ru on Si's site in different crystals"], "results": {"r²SCAN": {"method": {"name": "r²SCAN supercell at one k-point, searched from several starting structures in PBEsol, corrected for its size, and set against HSE06's band edges, with the energies of the states that are stable or nearly so from a larger supercell of 144 atoms", "program": "VASP 6.6.1 for the supercells and the alignment of the band edges, and our DFT code for the host's permittivities, gap in HSE06 and competing phases, with our own scripts for the search, the relaxations and the size correction", "known_error": "As it's run here, against 33 measured levels of 4d and 5d metals on a site (21 in Si or Ge), this method was 0.18 eV off on average, or 14% of the gap (35% at worst), and mostly too high, where guessing mid-gap is 26% off. Any that it didn't find in the gap (5) count as at its edge. That passed our mark. The tests of the method as it's run here weren't blind: the calculation, and our rules for which values count, were refined after results on those cases had been seen, though nothing was fitted to them. Formation energies were checked only for 8 interstitial 3d metals in Si, and were 0.43 eV (16%) from measured ones on average, and mostly too low.", "formation_energies": "They are VASP's, all lowered by 0.07 eV, which is our DFT code's difference from it on single points at a charge of 0, each with its own elements. That is because VASP's PAW files here are lighter."}, "values": {"host_band_gap_in_HSE06_eV": 2.23, "stable_charges": [2, 1, 0], "transition_levels": [{"charges": "+2/+1", "above_valence_band_eV": 0.36, "below_conduction_band_eV": 1.87}, {"charges": "+1/0", "above_valence_band_eV": 1.03, "below_conduction_band_eV": 1.2}], "formation_energy_with_fermi_level_at_valence_band_top_eV": {"+2": 2.74, "+1": 3.1, "0": 4.13, "-1": 6.91}, "formation_energy_with_fermi_level_in_mid_gap_eV": 4.13, "growth_for_these_energies": {"favours_the_defect": "most", "chemical_potentials_from_elements_at_0_K_eV": {"Ru": -0.73, "Si": -0.59}, "in_equilibrium_with": ["elemental C", "solid RuSi from the Materials Project"]}, "unpaired_electrons": {"+2": 2, "+1": 1, "0": 0}, "capture_of_a_carrier": {"charge_before": 1, "captures": "electron", "zero_phonon_line_eV": 1.2, "relaxation_energy_eV": 0.24, "mean_phonon_energy_meV": 86, "huang_rhys_factor": 2.8, "classical_barrier_to_nonradiative_capture_eV": 0.97, "emission_peak_if_radiative_eV": 0.96, "emission_width_at_300_K_eV": 0.35}}, "bader_charges": {"method": "Bader's partition of r²SCAN's density in our DFT code, on VASP's structures and spins, in units of e. They are usually much smaller than formal charges.", "by_the_cell's_charge": {"+2": {"guest": 1.02, "atom_that_it_replaces": 2.89, "nearest_neighbours": [{"element": "C", "count": 4, "mean_charge": -2.13, "in_the_perfect_crystal": -2.89}]}, "+1": {"guest": 0.9, "atom_that_it_replaces": 2.89, "nearest_neighbours": [{"element": "C", "count": 4, "mean_charge": -2.25, "in_the_perfect_crystal": -2.89}]}, "0": {"guest": 0.76, "atom_that_it_replaces": 2.89, "nearest_neighbours": [{"element": "C", "count": 4, "mean_charge": -2.35, "in_the_perfect_crystal": -2.89}]}}}, "second_code": {"method": "Our DFT code repeated the stable states in r²SCAN as single points on VASP's structures and spins, with its own PAW files and its own energies of the elements. It then searched each for a lower electronic state, with the spin free and the atoms held. The structures, the band edges, any change in a larger supercell and any hydrogen-like estimate are taken from the first calculation, so those aren't checked.", "levels_above_valence_band": {"(+2/+1)": {"VASP_eV": 0.36, "dft_eV": 0.37, "difference_as_percent_of_the_gap": 0.4}, "(+1/0)": {"VASP_eV": 1.03, "dft_eV": 1.05, "difference_as_percent_of_the_gap": 0.9}}, "formation_energy_from_the_elements_in_mid_gap": {"VASP_eV": 4.06, "dft_eV": 3.99, "difference_as_percent": -1.7}, "search_by_charge": {"+2": "It found no state more than 0.05 eV lower.", "+1": "It found no state more than 0.05 eV lower.", "0": "It found no state more than 0.05 eV lower."}}, "g0w0": {"method": "Our DFT code ran G₀W₀ from r²SCAN, without spin–orbit coupling, on the host's own cell, with a k-mesh of 6×6×6, and on the defect's closed shells, with the supercell's 72 sites and one k-point. A closed shell's quasiparticle gives the level with the atoms held, and our own code corrects that for the cell's size, taking its charge as a point. VASP's energy of the relaxation that follows is added where an electron leaves, and subtracted where one arrives. A level that takes several electrons at once is the mean of its steps. These levels weren't converged in the cell's size or checked against measurements, and a d or f level can depend strongly on the functional from which G₀W₀ starts.", "host's_gap_eV": 2.59, "levels": {"(+1/0)": {"r²SCAN's_level_as_percent_of_HSE06's_gap": 46, "G₀W₀'s_level_above_its_valence_band_eV": 1.09, "as_percent_of_its_gap": 42, "steps": [{"from_charge": 0, "to_charge": 1, "G₀W₀'s_level_with_the_atoms_held_eV": 0.84, "r²SCAN's_relaxation_energy_eV": 0.21, "change_in_a_larger_supercell_eV": 0.04}]}}}}, "HSE06": {"method": {"name": "HSE06 supercell at one k-point, with the atoms relaxed from where r²SCAN left them after a search in PBEsol, and corrected for its size, with r²SCAN's changes of energy in a larger supercell of 144 atoms", "program": "Our DFT code, after the semilocal runs in VASP 6.6.1, with our own scripts for the search, the relaxations and the size correction", "known_error": "As it's run here, against 33 measured levels of 4d and 5d metals on a site (21 in Si or Ge), this method was 0.12 eV off on average, or 10% of the gap (32% at worst), and mostly too high, where guessing mid-gap is 26% off. Any that it didn't find in the gap (6) count as at its edge. That passed our mark. The tests of the method as it's run here weren't blind: the calculation, and our rules for which values count, were refined after results on those cases had been seen, though nothing was fitted to them."}, "values": {"host_band_gap_eV": 2.23, "stable_charges": [2, 1, 0], "transition_levels": [{"charges": "+2/+1", "above_valence_band_eV": 0.02, "below_conduction_band_eV": 2.21}, {"charges": "+1/0", "above_valence_band_eV": 0.81, "below_conduction_band_eV": 1.42}], "capture_of_a_carrier": {"charge_before": 1, "captures": "electron", "zero_phonon_line_eV": 1.42, "relaxation_energy_eV": 0.24, "mean_phonon_energy_meV": 91, "huang_rhys_factor": 2.7, "classical_barrier_to_nonradiative_capture_eV": 1.41, "emission_peak_if_radiative_eV": 1.17, "emission_width_at_300_K_eV": 0.36}}}, "DD-RSH-CAM": {"method": {"name": "DD-RSH-CAM supercell at one k-point, with the atoms relaxed from where r²SCAN left them after a search in PBEsol, and corrected for its size, with r²SCAN's changes of energy in a larger supercell of 144 atoms", "program": "Our DFT code, after the semilocal runs in VASP 6.6.1, with our own scripts for the search, the relaxations and the size correction", "known_error": "As it's run here, against 31 measured levels of 4d and 5d metals on a site (21 in Si or Ge), this method was 0.17 eV off on average, or 13% of the gap (32% at worst), and mostly too high, where guessing mid-gap is 25% off. Any that it didn't find in the gap (6) count as at its edge. That passed our mark. It gave no value for 2 more. The tests of the method as it's run here weren't blind: the calculation, and our rules for which values count, were refined after results on those cases had been seen, though nothing was fitted to them."}, "values": {"host_band_gap_eV": 2.44, "stable_charges": [2, 1, 0], "transition_levels": [{"charges": "+2/+1", "above_valence_band_eV": 0.15, "below_conduction_band_eV": 2.29}, {"charges": "+1/0", "above_valence_band_eV": 0.92, "below_conduction_band_eV": 1.53}], "capture_of_a_carrier": {"charge_before": 1, "captures": "electron", "zero_phonon_line_eV": 1.53, "relaxation_energy_eV": 0.24, "mean_phonon_energy_meV": 91, "huang_rhys_factor": 2.7, "classical_barrier_to_nonradiative_capture_eV": 1.71, "emission_peak_if_radiative_eV": 1.29, "emission_width_at_300_K_eV": 0.36}}}}, "agreement": "The functionals r²SCAN, HSE06 and DD-RSH-CAM agree that this defect can turn positive (a donor level), and that it is stable at a charge of +2, +1 and 0. A level counts here however deep it is, and needn't dope the crystal. Of the levels that can be compared, (+2/+1) differs most: r²SCAN, HSE06 and DD-RSH-CAM put it 16%, 1% and 6% of the way up their gaps, and differ by 15% of the gap. These results aren't independent: the hybrids start from r²SCAN's structures and spins, or from each other's, and try no other charge, and r²SCAN takes HSE06's band edges.", "formation_energy_from_the_elements_in_mid_gap": {"about": "The guest comes from its element at 0 K, and any atom that it replaces returns to its own, so no compound limits their chemical potentials. The Fermi level is in the middle of HSE06's gap, and each method has its own lowest charge there. The elements have r²SCAN's structures and magnetic orders in each method, but for weak moments and moves worth under 0.05 eV, and any change that r²SCAN found in a larger supercell is added in each. Unless it's noted otherwise, the r²SCAN and rev-vdW-DF2 values are VASP's, shifted by our DFT code's difference from it on single points in r²SCAN. The HSE06 value comes from the same code and supercells as its levels, with no dispersion forces. The rev-vdW-DF2 value comes from single points in VASP on r²SCAN's structures and spins, at each charge within 0.5 eV of the lowest in r²SCAN. HSE06's and rev-vdW-DF2's formation energies haven't been checked against measurements. HSE06's value rests on elemental Ru, and a hybrid is poorly suited to a metal with partly filled d bands.", "r²SCAN": {"program": "VASP, shifted towards our DFT code", "charge": 0, "energy_eV": 3.99}, "HSE06": {"program": "our DFT code", "charge": 0, "energy_eV": 3.77, "by_charge_with_fermi_level_at_valence_band_top_eV": {"+2": 2.93, "+1": 2.96, "0": 3.77}}, "rev-vdW-DF2": {"program": "VASP, shifted towards our DFT code", "charge": 0, "energy_eV": 4.06}, "agreement": {"on_the_sign": "they agree", "spread_eV": 0.29, "spread_as_percent_of_the_mean_size": 7}}, "explaining_quantities": {"about": "These are for the first supercell, and the charges that came out stable, except those whose energy is only an estimate. Each functional relaxes from the last one's structure, and stops once it's predicted to gain under 8 meV more (16 in r²SCAN, after its first step), so distances may be a few hundredths of an Å off its own minimum, or still the last one's. One k-point can split bonds that should be equal, by as much as 6% for a soft centre in a narrow gap, and so a splitting of that size doesn't show a real distortion. A guest's move off its site may be false too. Orbitals are Kohn–Sham ones at the supercell's one k-point, which misses the band edges, and count from that functional's own valence-band top with no correction for the cell's charge, so they aren't transition levels. The nearest atoms needn't all be bonded.", "host_band_edges_on_r²SCAN's_structure_with_the_mean_potentials_aligned": {"r²SCAN": {"valence_band_top_eV": 0.0, "conduction_band_bottom_eV": 1.72}, "HSE06": {"valence_band_top_eV": -0.49, "conduction_band_bottom_eV": 1.74}}, "host_static_permittivity_in_r²SCAN_principal_values": [9.9, 9.9, 9.9], "r²SCAN": {"moments_and_shares": "within VASP's atomic spheres", "nearest_atoms_of_the_replaced_atom_Å": {"C": [1.89, 1.89, 1.89, 1.89]}, "by_charge": {"+2": {"nearest_atoms_Å": {"C": [1.95, 1.95, 1.95, 1.96]}, "guest_off_its_site_Å": 0.01, "largest_move_of_a_host_atom_Å": 0.07, "the_cell's_moment_μB": 2, "moment_on_the_guest_μB": 1.2, "highest_filled_orbital": {"eV": -0.32, "percent_on_the_guest": 6}, "lowest_empty_orbital": {"eV": 0.31, "percent_on_the_guest": 66}}, "+1": {"nearest_atoms_Å": {"C": [1.97, 1.97, 1.98, 1.98]}, "guest_off_its_site_Å": 0.0, "largest_move_of_a_host_atom_Å": 0.1, "the_cell's_moment_μB": 1, "moment_on_the_guest_μB": 0.69, "highest_filled_orbital": {"eV": 0.32, "percent_on_the_guest": 69}, "lowest_empty_orbital": {"eV": 0.67, "percent_on_the_guest": 71}}, "0": {"nearest_atoms_Å": {"C": [1.99, 2.0, 2.0, 2.01]}, "guest_off_its_site_Å": 0.01, "largest_move_of_a_host_atom_Å": 0.12, "the_cell's_moment_μB": 0, "highest_filled_orbital": {"eV": 0.74, "percent_on_the_guest": 73}, "lowest_empty_orbital": {"eV": 2.16, "percent_on_the_guest": 43}}}}, "HSE06": {"moments_and_shares": "Hirshfeld's and Voronoi's, in our DFT code", "nearest_atoms_of_the_replaced_atom_Å": {"C": [1.89, 1.89, 1.89, 1.89]}, "by_charge": {"+2": {"nearest_atoms_Å": {"C": [1.92, 1.92, 1.92, 1.93]}, "guest_off_its_site_Å": 0.01, "largest_move_of_a_host_atom_Å": 0.06, "the_cell's_moment_μB": 2, "moment_on_the_guest_μB": 1.19, "highest_filled_orbital": {"eV": -0.35, "percent_on_the_guest": 2}, "lowest_empty_orbital": {"eV": 0.97, "percent_on_the_guest": 48}}, "+1": {"nearest_atoms_Å": {"C": [1.95, 1.95, 1.96, 1.96]}, "guest_off_its_site_Å": 0.0, "largest_move_of_a_host_atom_Å": 0.07, "the_cell's_moment_μB": 1, "moment_on_the_guest_μB": 0.69, "highest_filled_orbital": {"eV": 0.0, "percent_on_the_guest": 41}, "lowest_empty_orbital": {"eV": 1.5, "percent_on_the_guest": 55}}, "0": {"nearest_atoms_Å": {"C": [1.97, 1.97, 1.97, 1.98]}, "guest_off_its_site_Å": 0.01, "largest_move_of_a_host_atom_Å": 0.09, "the_cell's_moment_μB": 0, "highest_filled_orbital": {"eV": 0.45, "percent_on_the_guest": 49}, "lowest_empty_orbital": {"eV": 2.74, "percent_on_the_guest": 13}}}}, "DD-RSH-CAM": {"moments_and_shares": "Hirshfeld's and Voronoi's, in our DFT code", "nearest_atoms_of_the_replaced_atom_Å": {"C": [1.89, 1.89, 1.89, 1.89]}, "by_charge": {"+2": {"nearest_atoms_Å": {"C": [1.92, 1.92, 1.93, 1.93]}, "guest_off_its_site_Å": 0.01, "largest_move_of_a_host_atom_Å": 0.06, "the_cell's_moment_μB": 2, "moment_on_the_guest_μB": 1.31, "highest_filled_orbital": {"eV": -0.37, "percent_on_the_guest": 1}, "lowest_empty_orbital": {"eV": 1.42, "percent_on_the_guest": 49}}, "+1": {"nearest_atoms_Å": {"C": [1.95, 1.95, 1.95, 1.95]}, "guest_off_its_site_Å": 0.0, "largest_move_of_a_host_atom_Å": 0.07, "the_cell's_moment_μB": 1, "moment_on_the_guest_μB": 0.75, "highest_filled_orbital": {"eV": -0.14, "percent_on_the_guest": 35}, "lowest_empty_orbital": {"eV": 1.95, "percent_on_the_guest": 55}}, "0": {"nearest_atoms_Å": {"C": [1.97, 1.97, 1.98, 1.98]}, "guest_off_its_site_Å": 0.0, "largest_move_of_a_host_atom_Å": 0.1, "the_cell's_moment_μB": 0, "highest_filled_orbital": {"eV": 0.25, "percent_on_the_guest": 43}, "lowest_empty_orbital": {"eV": 3.01, "percent_on_the_guest": 11}}}}}, "structure": {"host": {"relaxed_in": "r²SCAN", "relaxed_by": "our DFT code", "cell": {"a": 4.357}, "sites": [["Si", "4a", 0, 0, 0], ["C", "4c", 0.25, 0.25, 0.25]], "starting_structure": "a measured one from the Crystallography Open Database"}, "defect_in_r²SCAN": {"supercell_vectors_Å": [[0.0, -4.357, 8.713], [8.713, 0.0, 4.357], [-4.357, 8.713, 0.0]], "the_16_nearest_atoms_from_the_guest_by_charge_Å": {"+2": [["C", -1.12, -1.13, 1.13], ["C", 1.12, -1.13, -1.12], ["C", -1.13, 1.12, -1.13], ["C", 1.13, 1.13, 1.13], ["Si", -0.03, 2.21, 2.21], ["Si", 2.21, 0.02, -2.21], ["Si", 2.21, 2.21, -0.03], ["Si", -2.21, 0.03, 2.21], ["Si", -2.22, 2.21, 0.03], ["Si", 2.21, -0.04, 2.21], ["Si", 0.03, 2.21, -2.21], ["Si", -2.21, -0.04, -2.21], ["Si", 2.21, -2.22, 0.03], ["Si", -2.21, -2.22, -0.03], ["Si", 0.03, -2.22, 2.21], ["Si", -0.04, -2.22, -2.21]], "+1": [["C", 1.13, -1.13, -1.16], ["C", -1.14, -1.12, 1.16], ["C", 1.14, 1.13, 1.16], ["C", -1.14, 1.12, -1.16], ["Si", 2.19, 2.2, -0.02], ["Si", -2.2, 2.2, 0.01], ["Si", 2.19, -2.2, 0.01], ["Si", -2.2, -2.2, -0.01], ["Si", -0.02, 2.21, 2.2], ["Si", 0.02, 2.21, -2.21], ["Si", 0.02, -2.21, 2.21], ["Si", 2.21, 0.02, -2.21], ["Si", -0.03, -2.21, -2.2], ["Si", -2.21, 0.02, 2.21], ["Si", 2.21, -0.02, 2.21], ["Si", -2.22, -0.02, -2.21]], "0": [["C", 1.14, -1.15, -1.15], ["C", -1.16, -1.15, 1.15], ["C", 1.15, 1.16, 1.15], ["C", -1.16, 1.16, -1.15], ["Si", 2.19, 0.01, -2.2], ["Si", 2.19, -2.2, 0.0], ["Si", 2.19, 2.2, -0.01], ["Si", 2.19, 0.0, 2.2], ["Si", 0.0, -2.19, 2.2], ["Si", -2.2, 0.01, 2.19], ["Si", -0.01, 2.2, 2.19], ["Si", -0.02, -2.2, -2.2], ["Si", -2.21, -2.19, 0.0], ["Si", 0.0, 2.2, -2.2], ["Si", -2.21, 0.0, -2.2], ["Si", -2.2, 2.2, 0.0]]}}}, "notes": {"on all the methods": ["Charges from +2 to −4 were calculated, in a supercell of 72 atoms whose images lie 9.7 Å apart. There, at one mean-value k-point, away from Γ, VASP relaxed 38 defect structures with PBEsol, and then, with r²SCAN, the best at each charge that the defect held. A relaxation stops, often at its first step in the second functional, once it is predicted to gain under 4 meV more in the first or 8 meV in the second (16 after its first step), and that gain is counted. One that runs out of steps may have up to 50 meV left. The size correction (after Kumagai and Oba) uses a static permittivity of 9.9. Of the structures in PBEsol, 12 began from random distortions, at charges of +2, +1 and 0. Where PBEsol left other forms near the best there, the lowest few were relaxed in r²SCAN too. That stage found no clearly lower state that is counted.", "Only the nearest neighbours are listed, so longer bonds may be left out.", "Every value leaves out spin–orbit coupling, which in r²SCAN hardly changes the host's gap.", "The host was relaxed with its symmetry kept. On a coarser k-mesh that both codes took, VASP's gap with the supercell's PAW files differs from our DFT code's in HSE06 by +0.004 eV (+0.2%), and in DD-RSH-CAM by +0.025 eV (+1.0%).", "DD-RSH-CAM's share of exact exchange comes from the electronic permittivity in r²SCAN, and wasn't made self-consistent. Fitted to the screening in the random-phase approximation on r²SCAN's bands, its inverse range is 1.45 Å⁻¹.", "The search can still miss a lower structure. In 91 settled defects of a random sample, twelve further random starting structures at each charge that they held lowered the least energy at some Fermi level by over 0.1 eV in 11, in r²SCAN's first supercell. The median of those falls was 0.4 eV (17% of the gap), and the largest 1.9 eV. Counting unstable charges too, 27 of 424 states fell by over 0.1 eV. This record's values include no such further random structures.", "To scale any error here, 0.1 eV is 4.5% of this crystal's gap in HSE06. The tests and other runs of ours that the methods' notes cite mostly used earlier builds of the programs."], "on r²SCAN": ["Aligned by the mean electrostatic potential, HSE06's valence-band top lies 0.49 eV below r²SCAN's, and its conduction-band bottom 0.01 eV above r²SCAN's, whose gap is 1.72 eV with the supercell's settings. Unless it is said below, a deep level stays put while those edges move, so its depth changes by that edge's shift.", "With r²SCAN, VASP also relaxed the states that are stable or nearly so in a larger supercell, of 144 atoms whose images lie 12.7 Å apart, and corrected them likewise. That changed their energies by −0.13 eV at +2, −0.02 eV at +1 and +0.02 eV at 0. The results include those changes, while the structures and the relaxation that follows a capture are the first cell's. Any other charge takes the change of the nearest one that was repeated. Counting from the valence-band top, the first cell alone gave (+2/+1) at 0.25 eV; (+1/0) at 0.99 eV. A still larger cell might move (+2/+1) by up to as much again, either way.", "At a charge of 0, it has 4 C at 2.00 Å, where Si had 4 C at 1.89 Å. At a charge of +1, with one unpaired electron and 79% of the atoms' spin on one Ru, it has 4 C at 1.98 Å, where Si had 4 C at 1.89 Å. At a charge of +2, with two unpaired electrons and 72% of the atoms' spin on one Ru, it has 4 C at 1.95 Å, where Si had 4 C at 1.89 Å.", "At a charge of +1 the defect can capture an electron from the conduction-band bottom, which frees 1.20 eV. The atoms then move, by 0.5 amu^½ Å in mass-weighted distance, and give 0.24 eV to phonons, so the emission peaks at 0.96 eV. Of that relaxation, 0.11 eV is the correction for the cell's size, mostly for the ions' polarisation beyond it. The motion and its forces are only those within the cell. By the forces that set off that motion, the phonons' mean energy is 86 meV, and so the Huang–Rhys factor is 2.8. That makes the band 0.34 eV wide at half its height in the cold, and 0.35 eV at 300 K. The two states' parabolas cross 0.97 eV up, which is the classical barrier to capture without light. Any error in HSE06's gap passes into these energies. Stiff modes rule the phonons' mean energy, so the Huang–Rhys factor is a lower bound. This isn't the light of a transition within Ru's own d or f shells, which wasn't calculated. In our tests of an earlier version of this method in GaN, emission peaks were 0.15 to 0.9 eV too low, or 4 to 26% of its gap.", "Where Ru has a partly filled d or f shell, its levels are less sure, since r²SCAN misplaces such a shell.", "With the Fermi level at the valence-band top, the formation energy is 10.11 eV at a charge of −2, 13.77 eV at −3 and 17.80 eV at −4. By these runs those charges are never stable, and in a larger cell the defect may not keep them.", "The level (+2/+1) lies inside r²SCAN's own valence band, and would leave the gap if it moved with that edge to HSE06's.", "The chemical potentials rest on energies at 0 K in r²SCAN, by our DFT code, of the elements, the host and any competing phases, each relaxed within its symmetry and searched for lower magnetic states in small cells. Those phases were picked from lists of known and predicted crystals by earlier calculations and learned potentials' estimates, so one may have been missed. Unmeasured cells that seem to be only the host with a little of the guest weren't counted."], "on HSE06": ["Our DFT code then relaxed the perfect cell and seven of the defect's structures in HSE06, on the same lattice. The perfect cell's atoms hardly moved. The valence-band top is the perfect cell's highest level, moved by HSE06's step from its k-point to the true top, and the gap of 2.2 eV is HSE06's by our DFT code.", "At each structure's end our DFT code searched for a lower electronic state, with the net spin free. The atoms were held in that search, so it can miss a state that is lower only once they have moved. For the states that count it found none more than 0.03 eV lower.", "With r²SCAN, VASP also relaxed the states that are stable or nearly so in a larger supercell, of 144 atoms whose images lie 12.7 Å apart, and corrected them likewise. That changed their energies by −0.13 eV at +2, −0.02 eV at +1 and +0.02 eV at 0. HSE06 wasn't run in that cell, and its energies at those charges are given the same changes. A still larger cell might move a level by up to as much again, either way. Any other charge takes the change of the nearest one that was repeated.", "As the Fermi level rises through the gap, the defect's charge goes from +2 to +1, then 0. (+2/+1) lies 0.02 eV above the valence-band top and 2.21 eV below the conduction-band bottom. (+1/0) lies 0.81 eV above the valence-band top and 1.42 eV below the conduction-band bottom. No negative state was found to be stable in the gap (though the crossing (0/−1) lies only 0.45 eV inside the conduction band).", "Counting from the valence-band top, the study from r²SCAN's energies, in the same gap, has (+2/+1) at 0.36 eV; (+1/0) at 1.03 eV.", "At a charge of 0, it has 4 C at 1.97 Å, where Si had 4 C at 1.89 Å. At a charge of +1, with one unpaired electron and 69% of the atoms' spin on one Ru, it has 4 C at 1.95 Å, where Si had 4 C at 1.89 Å. At a charge of +2, with two unpaired electrons and 59% of the atoms' spin on one Ru, it has 4 C at 1.92 Å, where Si had 4 C at 1.89 Å.", "The defect's own relaxation in HSE06 gained 0.03 eV at +2, 0.03 eV at +1, 0.02 eV at 0, 0.01 eV at −1, 0.01 eV at −2, 0.01 eV at −3 and 0.01 eV at −4.", "At a charge of +1 the defect can capture an electron from the conduction-band bottom, which frees 1.42 eV. The atoms then move, by 0.5 amu^½ Å in mass-weighted distance, and give 0.24 eV to phonons, so the emission peaks at 1.17 eV. Of that relaxation, 0.11 eV is the correction for the cell's size, mostly for the ions' polarisation beyond it. The motion and its forces are only those within the cell. By the forces that set off that motion, the phonons' mean energy is 91 meV, and so the Huang–Rhys factor is 2.7. That makes the band 0.35 eV wide at half its height in the cold, and 0.36 eV at 300 K. The two states' parabolas cross 1.4 eV up, which is the classical barrier to capture without light. Any error in HSE06's gap passes into these energies. Stiff modes rule the phonons' mean energy, so the Huang–Rhys factor is a lower bound. This isn't the light of a transition within Ru's own d or f shells, which wasn't calculated. This hybrid's light, as it's calculated here, wasn't checked against measurement.", "Where Ru has a partly filled d or f shell, its levels are less sure, since its starting structures and spins come from semilocal functionals, and a hybrid too can misplace such a shell. That near the valence-band top, and at so high a charge, (+2/+1) may not lie in the gap at all, given the error of the correction for the cell's size."], "on DD-RSH-CAM": ["Our DFT code then relaxed the perfect cell and seven of the defect's structures in DD-RSH-CAM, on the same lattice. The perfect cell's atoms hardly moved. The valence-band top is the perfect cell's highest level, moved by DD-RSH-CAM's step from its k-point to the true top, and the gap of 2.4 eV is DD-RSH-CAM's by our DFT code. DD-RSH-CAM's share of exact exchange falls from 100% at short range to 15% at long range, which is the inverse of the crystal's electronic permittivity, and is half way between at 0.3 Å.", "At each structure's end our DFT code searched for a lower electronic state, with the net spin free. The atoms were held in that search, so it can miss a state that is lower only once they have moved. For the states that count it found none more than 0.03 eV lower.", "With r²SCAN, VASP also relaxed the states that are stable or nearly so in a larger supercell, of 144 atoms whose images lie 12.7 Å apart, and corrected them likewise. That changed their energies by −0.13 eV at +2, −0.02 eV at +1 and +0.02 eV at 0. DD-RSH-CAM wasn't run in that cell, and its energies at those charges are given the same changes. A still larger cell might move a level by up to as much again, either way. Any other charge takes the change of the nearest one that was repeated.", "As the Fermi level rises through the gap, the defect's charge goes from +2 to +1, then 0. (+2/+1) lies 0.15 eV above the valence-band top and 2.29 eV below the conduction-band bottom. (+1/0) lies 0.92 eV above the valence-band top and 1.53 eV below the conduction-band bottom. No negative state was found to be stable in the gap (though the crossing (0/−1) lies only 0.36 eV inside the conduction band).", "Counting from the valence-band top, the study from r²SCAN's energies, in HSE06's gap of 2.2 eV, has (+2/+1) at 0.36 eV; (+1/0) at 1.03 eV. That puts (+2/+1) 1.87 eV and (+1/0) 1.20 eV below HSE06's conduction-band bottom.", "At a charge of 0, it has 4 C at 1.98 Å, where Si had 4 C at 1.89 Å. At a charge of +1, with one unpaired electron and 74% of the atoms' spin on one Ru, it has 4 C at 1.95 Å, where Si had 4 C at 1.89 Å. At a charge of +2, with two unpaired electrons and 65% of the atoms' spin on one Ru, it has 4 C at 1.93 Å, where Si had 4 C at 1.89 Å.", "The defect's own relaxation in DD-RSH-CAM gained 0.02 eV at +2, 0.03 eV at +1, 0.02 eV at 0, 0.02 eV at −1, 0.02 eV at −2, 0.01 eV at −3 and 0.01 eV at −4.", "At a charge of +1 the defect can capture an electron from the conduction-band bottom, which frees 1.53 eV. The atoms then move, by 0.4 amu^½ Å in mass-weighted distance, and give 0.24 eV to phonons, so the emission peaks at 1.29 eV. Of that relaxation, 0.11 eV is the correction for the cell's size, mostly for the ions' polarisation beyond it. The motion and its forces are only those within the cell. By the forces that set off that motion, the phonons' mean energy is 91 meV, and so the Huang–Rhys factor is 2.7. That makes the band 0.35 eV wide at half its height in the cold, and 0.36 eV at 300 K. The two states' parabolas cross 1.7 eV up, which is the classical barrier to capture without light. Any error in DD-RSH-CAM's gap passes into these energies. Stiff modes rule the phonons' mean energy, so the Huang–Rhys factor is a lower bound. This isn't the light of a transition within Ru's own d or f shells, which wasn't calculated. This hybrid's light, as it's calculated here, wasn't checked against measurement.", "Where Ru has a partly filled d or f shell, its levels are less sure, since its starting structures and spins come from semilocal functionals, and a hybrid too can misplace such a shell. That near the valence-band top, and at so high a charge, (+2/+1) may not lie in the gap at all, given the error of the correction for the cell's size."]}, "run_times": ["HSE06 single point, with a search for lower states, in our DFT code (72 atoms): 85 s on 8 vCPUs (AMD EPYC).", "HSE06 relaxation, with a search for lower states, in our DFT code (72 atoms): 34 s on 8 vCPUs (AMD EPYC).", "HSE06 band edges of the host in our DFT code (2 atoms): 5 s on 16 vCPUs (AMD EPYC).", "HSE06 relaxation, with a search for lower states, in our DFT code, 7 runs (72 atoms): 17 to 39 s each on one H200.", "DD-RSH-CAM single point, with a search for lower states, in our DFT code (72 atoms): 107 s on 8 vCPUs (AMD EPYC).", "DD-RSH-CAM relaxation, with a search for lower states, in our DFT code (72 atoms): 48 s on 8 vCPUs (AMD EPYC).", "DD-RSH-CAM band edges of the host in our DFT code (2 atoms): 7 s on 16 vCPUs (AMD EPYC).", "DD-RSH-CAM relaxation, with a search for lower states, in our DFT code, 7 runs (72 atoms): 27 to 49 s each on one H200.", "HSE06 single point, with a search for lower states, in our DFT code (72 atoms): 12 s on one H200.", "DD-RSH-CAM single point, with a search for lower states, in our DFT code (72 atoms): 22 s on one H200.", "HSE06 single point of a reference in our DFT code, 2 runs (2 atoms): 7 to 122 s each on 8 vCPUs (AMD EPYC, Intel Xeon).", "r²SCAN single point, with a search for lower states, in our DFT code, 4 runs (72 atoms): 24 to 184 s each on 8 vCPUs (AMD EPYC, Intel Xeon).", "r²SCAN single point of a reference in our DFT code, 2 runs (2 atoms): 3 to 6 s each on 8 vCPUs (AMD EPYC).", "G₀W₀ of the host in our DFT code (2 atoms): 7 s on 16 vCPUs (AMD EPYC).", "G₀W₀ of a doped supercell in our DFT code (72 atoms): 26 s on 16 vCPUs (AMD EPYC)."]}